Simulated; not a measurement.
{"formula": "La2ScGe2", "space_group": "P4/mbm", "property": "relaxed structure and formation energy", "method": {"name": "r²SCAN", "program": "dft", "known_error": "On alloys and other crystals with few anions or none in our tests, it missed measured formation enthalpies by 0.05 eV per atom and volumes by 1.5% on average. Its competing phases and elements may have used any of our builds. Put on one zero, their energies agreed within 0.13 meV per atom in nine of ten, but about one magnetic run in fifty ended in another state."}, "notes": ["A learned potential took the relaxation's first steps, and DFT finished it. No distortion of lower symmetry was looked for, except any that an order of spins or orbitals brings, so the crystal may be unstable against one.", "The hull is built from a list of measured and predicted phases of these elements, in the same method. Most of those were relaxed by a learned potential and then loosely by DFT, which in a few left the potential's cell as it was.", "In our tests the cohesive energies of 22 transition metals missed by 0.4 eV per atom on average, and a compound carries its elements' errors in proportion.", "The states at the Fermi level are averaged over about 0.1 eV.", "The formation energy is relative to double hcp La, hcp Sc (ferromagnetic in r²SCAN, unlike the real metal; the moments lower that metal by about 40 meV per Sc atom) and diamond Ge.", "Our list of phases has no other structure of this formula, so none was compared."], "caution": "Some of these results are doubtful; see the notes after them.", "values": {"formation_energy_eV_per_atom": -0.876, "energy_above_hull_meV_per_atom": 61, "cohesive_energy_eV_per_atom": 4.81, "band_gap_eV": 0.0, "states_at_fermi_level_per_eV_per_atom": 0.53, "unenhanced_sommerfeld_coefficient_mJ_per_K2_per_mol_of_atoms": 1.25, "density_g_per_cm3": 5.92, "volume_Å3_per_atom": 26.25, "magnetic_order": "ferromagnetic", "kind_of_order_is_decided_in_this_method": true, "net_moment_μB_per_formula_unit": 0.56, "dimensions_of_bonding": 3, "is_polar": false, "nearest_neighbours_Å": {"Ge–Ge": 2.67, "Sc–Ge": 3.0, "La–Ge": 3.13}, "neighbours": {"La": "6 Ge (2 at 3.13 and 4 at 3.24 Å), 4 Sc at 3.61 Å and 5 La (1 at 3.76 and 4 at 3.96 Å)", "Sc": "4 Ge at 3.00 Å and 8 La at 3.61 Å", "Ge": "1 Ge at 2.67 Å, 2 Sc at 3.00 Å and 6 La (2 at 3.13 and 4 at 3.24 Å)"}, "lowest_mixture_of_other_formulas": [{"formula": "La4Ge3", "space_group": "I-43d", "share_of_atoms": 0.6, "formation_energy_eV_per_atom": -0.974, "structure_is_by_analogy": true}, {"formula": "Sc5Ge3", "space_group": "P6_3/mcm", "share_of_atoms": 0.229, "formation_energy_eV_per_atom": -0.919, "structure_is_from": "the Materials Project"}, {"formula": "LaScGe", "space_group": "I4/mmm", "share_of_atoms": 0.171, "formation_energy_eV_per_atom": -0.832, "structure_is_from": "the Materials Project"}], "energy_above_that_mixture_meV_per_atom": 61}, "structure": {"cell": {"a": 7.587, "c": 4.561}, "sites": [["La", "4g", 0.1754, 0.6754, 0], ["Sc", "2b", 0, 0, 0.5], ["Ge", "4h", 0.3756, 0.8756, 0.5]], "relaxed_in": "r²SCAN", "before_relaxation": {"source": "a calculated one from the Alexandria database", "space_group": "P4/mbm", "cell": {"a": 7.573, "c": 4.569}, "sites": [["La", "4g", 0.1757, 0.6757, 0], ["Sc", "2b", 0, 0, 0.5], ["Ge", "4h", 0.3748, 0.8748, 0.5]]}}, "notes_on_the_results": {"notes": ["The relaxed crystal is itself among the listed phases, one from Alexandria.", "DFT often gives a metal weak moments that the real one lacks, so this one's may not be real."]}, "run_times": {"relaxation_and_ground_state": ["The learned potential PET-MAD, first guess at the structure, which DFT may not use (10 atoms): 13 s on 4 vCPUs (AMD EPYC).", "r²SCAN single point, 5 runs (10 atoms): from 14 s (128 k-points, light settings) to 93 s (128 k-points, spin-polarised, light settings) on 4 vCPUs (Intel Xeon), summing to 3.1 min.", "r²SCAN single point, 5 runs (spin-polarised): from 18 s to 45 s (both of those: 20 atoms, 64 k-points, light settings) on 16 vCPUs (Intel Xeon), summing to 2.6 min.", "r²SCAN relaxation, 2 runs (10 atoms, 144 k-points, 4 steps): 10 s and 20 s (spin-polarised) on 16 vCPUs (Intel Xeon).", "r²SCAN single point with band energies (10 atoms, 350 k-points, bands at 90 k-points, spin-polarised): 46 s on 16 vCPUs (Intel Xeon).", "Together these used 75 vCPU-minutes."]}}